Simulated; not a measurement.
{"formula": "AgZn4Al7", "space_group": "P-3m1", "property": "electric field gradients and quadrupole couplings", "method": {"name": "r²SCAN", "program": "dft", "known_error": "In our tests on 74 crystals, 83 quadrupole couplings of various elements lay typically 10% from the measured ones, and within 25% four times in five, though small ones can be far off."}, "caution": "Some of these results are doubtful; see the notes after them.", "values": {"sites": null}, "structure": {"cell": {"a": 2.853, "c": 26.601}, "sites": [["Ag", "1a", 0, 0, 0], ["Zn", "2d", "1/3", "2/3", 0.1669], ["Zn", "2d", "1/3", "2/3", 0.4171], ["Al", "1b", 0, 0, 0.5], ["Al", "2c", 0, 0, 0.2493], ["Al", "2d", "1/3", "2/3", 0.6656], ["Al", "2d", "1/3", "2/3", 0.9151]], "relaxed_in": "r²SCAN", "starting_structure": "a calculated one from the Alexandria database"}, "ground_state": {"method": "r²SCAN", "program": "dft", "energy_above_hull_meV_per_atom": 37, "magnetic_order": "none"}, "notes_on_the_results": {"notes": ["The gradients are for atoms at rest. Vzz is the tensor's principal value of largest size, in 10²¹ V/m², and η its asymmetry. C_Q is the size of eQVzz/h, for ²⁷Al, which has spin 5/2 and Q = +146.6 mb (Stone, IAEA, INDC(NDS)-0833, 2021). A site's number counts its element's sites in the structure's order. None is given as a value, since a gradient at Al didn't settle.", "The gradient at Al1 didn't settle, since its Vzz of about +0.13 changes by 0.06 on a coarser mesh of k-points.", "The gradient at Al2 didn't settle, since its Vzz of about −0.25 changes by 0.07 on a coarser mesh of k-points.", "The gradient at Al3 didn't settle, since its Vzz of about −0.07 changes by 0.07 on a coarser mesh of k-points.", "At Al4, Vzz = −0.33 along c and η = 0, so ²⁷Al has C_Q = 1.16 MHz and its highest NQR line at 0.347 MHz. A coarser mesh of k-points changes it by 8%.", "By Löwdin's projections, Al4's p orbital along the axis of Vzz holds 1.03 electrons, and the two across it 0.76 each on average. These counts move charge from anions to cations, so they compare only between sites with like neighbours, and to about 0.03 electron. In our tests such counts followed large changes of a gradient, but not always those of about 10%.", "Vzz at other sites: Ag +0.07, Zn1 −2.91, Zn2 −2.49. Vzz at Ag is unsure, since it changes much with the k-points.", "At another element's site that isn't called unsure, a coarser mesh of k-points may change the gradient by up to a quarter, or by 0.04 × 10²¹ V/m² where it is small."]}, "run_times": {"this_property": ["r²SCAN single point with electric field gradients (12 atoms, 1,152 k-points): 11 s on 16 vCPUs (AMD EPYC).", "r²SCAN single point with electric field gradients (12 atoms, 578 k-points): 16 s on 4 vCPUs (AMD EPYC).", "r²SCAN single point (12 atoms, 578 k-points): 19 s on 4 vCPUs (AMD EPYC).", "Together these used 5.3 vCPU-minutes."]}}